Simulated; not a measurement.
{"material": "amorphous Ni₆₃B₃₇", "family": "amorphous metals", "design": {"base": "Ni", "second": "B", "second_percent": 37, "third": null, "third_percent": 0, "fourth": null, "fourth_percent": 0}, "nominal_atomic_percent": {"B": 37.0, "Ni": 63.0}, "method": "One cell of this glass, which learned potentials quenched from the melt and DFT then relaxed. One cell's values scatter about the glass's. So fast a quench leaves more disorder than a real glass has, and the composition may really crystallise or unmix. VASP then calculated the cells in r²SCAN at one k-point, without spin. A cell counts as relaxed if no force is over 0.15 eV/Å. For the moduli, our DFT code relaxed the atoms of this cell further, to a tolerance of 0.01 eV/Å, in r²SCAN at one k-point, at VASP's volume and with spin treated as in VASP. No atom moved by more than 0.03 Å. Our DFT code then relaxed the atoms again under each of six strains, at ±1%. A cell gives no moduli if an atom then moves by over 0.15 Å. One k-point is coarse for a metal, so a finer mesh could move the moduli either way. The moduli are Voigt's averages, an upper bound. Neighbours are counted within the mean of their solid-angle shells (but within 0.4 Å of the sum of their covalent radii for a pair of B or P with B, Si, P or Ge), and their means are over the atoms. The mean bond length averages each kind of bond's median. The formation energy is from the elements' crystals and molecules, whose runs had their own cutoff and k-meshes, with no correction.", "check_against_measurements": {"summary": "Against measurements on amorphous metals, this method's mean error, and its root-mean-square error in a change, were: density 3% high and 9% (31 cases); Young's modulus 9% low and 17% (58 cases, and 2 with no value). Over amorphous materials of all sorts, they were 1% high and 2% for 50 bond lengths, and 1% high and 13% for 53 coordination numbers. No formation energy or thermal conductivity was compared. Magnetisations were compared almost only for alloys rich in Fe, Co and Ni. The spins start parallel, so a dilute alloy can keep a moment here and really be no ferromagnet, as Co₄₅Y₅₅ did, with 0.12 T. Moduli for which DFT relaxed the atoms under strain, as here, weren't compared with measurements. In those that were, a learned potential proposed how the atoms shift, which relaxes them less fully, and so gives stiffer values. So this record's method is probably further below measured moduli, on average, than that comparison shows.", "properties": {"density": {"bar": "missed, with an error in a change of 9%, against a bar of 5.5% and 80% for predicting no change", "least_change_taken_as_resolved": "10%"}, "Young's modulus": {"bar": "unchecked", "least_change_taken_as_resolved": "22%"}}}, "atoms_in_the_cell": {"B": 36, "Ni": 62}, "density_g_per_cm3": 7.713, "youngs_modulus_gpa": 162.605, "mean_coordination": 11.163, "mean_bond_length_angstrom": 2.292, "formation_energy_ev_per_atom": -0.165, "bulk_modulus_gpa": 224.172, "shear_modulus_gpa": 58.953, "failures": [], "structure_from_the_learned_potential": {"cubic_cell_side_angstrom": 9.552, "positions_angstrom": {"B": [[2.967, 0.993, 5.376], [0.197, 8.093, 3.062], [1.017, 4.993, 2.967], [5.485, 7.812, 6.22], [5.975, 5.106, 7.619], [5.548, 6.935, 0.234], [5.826, 1.707, 8.366], [3.361, 3.519, 9.517], [7.748, 3.88, 4.48], [4.276, 5.219, 3.026], [0.33, 0.235, 8.042], [8.995, 3.629, 8.178], [3.465, 9.272, 9.047], [4.199, 3.947, 5.623], [6.446, 2.244, 6.824], [4.389, 8.433, 3.312], [4.448, 5.769, 1.332], [0.513, 4.606, 1.275], [8.828, 9.493, 6.54], [4.799, 1.676, 1.967], [6.903, 3.458, 1.768], [0.029, 1.591, 5.588], [0.386, 6.496, 7.795], [7.249, 0.491, 3.781], [7.452, 6.208, 2.478], [0.42, 0.239, 2.588], [2.814, 7.167, 4.637], [7.257, 9.537, 0.61], [2.963, 6.376, 8.055], [0.021, 1.781, 9.332], [6.403, 6.22, 6.035], [0.12, 7.348, 0.072], [2.046, 3.532, 3.454], [0.16, 5.931, 5.894], [2.665, 2.693, 8.069], [2.027, 0.668, 2.178]], "Ni": [[0.931, 4.632, 7.231], [2.58, 2.939, 5.949], [7.923, 1.164, 8.202], [6.678, 5.266, 0.793], [4.899, 1.917, 5.557], [3.659, 8.686, 5.506], [0.504, 4.171, 4.724], [9.2, 9.376, 0.328], [4.025, 7.978, 7.654], [2.837, 5.167, 4.59], [6.342, 7.054, 7.956], [3.911, 0.833, 3.633], [1.31, 0.031, 6.21], [1.622, 8.233, 8.418], [8.679, 2.275, 3.955], [5.769, 0.144, 7.079], [8.489, 3.236, 0.57], [8.094, 5.544, 7.033], [3.168, 6.905, 2.685], [8.528, 4.393, 2.665], [4.916, 6.695, 4.522], [1.951, 6.87, 6.405], [7.526, 7.964, 5.828], [3.282, 0.91, 7.353], [8.138, 0.882, 2.139], [4.335, 5.709, 6.621], [9.399, 6.48, 1.934], [8.386, 3.11, 6.31], [7.974, 5.861, 4.614], [8.892, 5.463, 9.275], [1.65, 5.972, 9.472], [6.183, 4.159, 5.756], [3.577, 7.329, 0.321], [2.618, 4.66, 1.736], [5.8, 9.056, 4.6], [3.626, 9.377, 1.509], [0.775, 2.135, 7.445], [1.87, 0.936, 9.466], [1.416, 8.28, 1.44], [4.56, 3.296, 7.583], [6.434, 1.831, 0.689], [5.621, 7.096, 2.246], [4.079, 3.341, 3.763], [5.909, 0.001, 2.252], [2.931, 2.34, 1.857], [7.437, 1.019, 5.656], [1.316, 3.446, 9.433], [5.533, 8.946, 9.415], [1.982, 8.831, 3.777], [4.397, 5.248, 8.974], [1.532, 1.707, 4.092], [9.15, 9.427, 4.441], [7.532, 7.564, 0.649], [7.744, 8.0, 3.193], [4.89, 3.713, 1.391], [6.279, 2.251, 3.304], [6.211, 4.772, 3.259], [8.683, 8.021, 7.939], [0.578, 2.079, 1.82], [0.877, 6.634, 4.178], [4.214, 1.656, 9.45], [6.925, 3.569, 8.322]]}}, "structure_relaxed_by_dft": {"cubic_cell_side_angstrom": 9.536, "positions_angstrom": {"B": [[2.956, 1.008, 5.351], [0.211, 8.103, 3.034], [1.021, 4.993, 2.967], [5.476, 7.808, 6.189], [5.997, 5.141, 7.596], [5.567, 6.907, 0.246], [5.886, 1.716, 8.369], [3.358, 3.509, 9.503], [7.757, 3.897, 4.486], [4.243, 5.199, 3.02], [0.331, 0.216, 7.994], [8.984, 3.453, 8.227], [3.441, 9.232, 9.053], [4.183, 3.952, 5.622], [6.436, 2.295, 6.81], [4.321, 8.397, 3.324], [4.476, 5.734, 1.329], [0.518, 4.599, 1.274], [8.824, 0.057, 6.535], [4.817, 1.629, 1.917], [6.906, 3.444, 1.87], [0.041, 1.649, 5.55], [0.32, 6.44, 7.79], [7.247, 0.452, 3.763], [7.448, 6.19, 2.497], [0.449, 0.286, 2.635], [2.783, 7.139, 4.654], [7.237, 9.51, 0.61], [3.045, 6.324, 8.066], [9.533, 1.813, 9.31], [6.391, 6.248, 6.015], [0.081, 7.313, 0.056], [2.031, 3.558, 3.396], [0.134, 5.911, 5.916], [2.674, 2.645, 8.073], [2.051, 0.67, 2.169]], "Ni": [[0.861, 4.57, 7.198], [2.565, 2.916, 5.951], [7.939, 1.256, 8.118], [6.668, 5.261, 0.861], [4.868, 1.912, 5.534], [3.625, 8.672, 5.514], [0.499, 4.144, 4.718], [9.184, 9.372, 0.287], [4.004, 7.966, 7.637], [2.804, 5.152, 4.622], [6.337, 7.119, 7.935], [3.896, 0.838, 3.597], [1.327, 9.533, 6.159], [1.624, 8.22, 8.414], [8.642, 2.272, 3.916], [5.697, 0.169, 7.056], [8.468, 3.242, 0.64], [8.04, 5.555, 7.041], [3.11, 6.866, 2.673], [8.52, 4.432, 2.686], [4.874, 6.702, 4.528], [1.935, 6.801, 6.446], [7.51, 8.01, 5.799], [3.265, 0.855, 7.342], [8.15, 0.871, 2.128], [4.345, 5.704, 6.612], [9.414, 6.495, 1.928], [8.378, 3.125, 6.294], [7.981, 5.882, 4.639], [8.861, 5.409, 9.272], [1.629, 5.936, 9.353], [6.181, 4.162, 5.76], [3.571, 7.279, 0.321], [2.612, 4.656, 1.672], [5.757, 9.064, 4.578], [3.632, 9.344, 1.498], [0.79, 2.087, 7.394], [1.865, 0.961, 9.411], [1.404, 8.318, 1.42], [4.554, 3.259, 7.56], [6.473, 1.832, 0.694], [5.592, 7.083, 2.274], [4.041, 3.339, 3.749], [5.919, 9.516, 2.242], [2.943, 2.347, 1.837], [7.395, 1.044, 5.629], [1.317, 3.45, 9.393], [5.519, 8.934, 9.401], [2.019, 8.79, 3.734], [4.46, 5.208, 8.961], [1.527, 1.706, 4.054], [9.164, 9.434, 4.443], [7.537, 7.542, 0.652], [7.753, 7.977, 3.215], [4.897, 3.692, 1.392], [6.223, 2.199, 3.32], [6.179, 4.756, 3.319], [8.682, 8.029, 7.888], [0.612, 2.073, 1.789], [0.843, 6.643, 4.207], [4.241, 1.643, 9.413], [6.917, 3.604, 8.356]]}}, "run_times": ["tight r²SCAN relaxation in our DFT code, 6 runs (98 to 102 atoms): 14 to 35 s each on 16 vCPUs (AMD EPYC, Intel Xeon).", "r²SCAN relaxations in our DFT code at a strain of each sign, 22 runs (98 to 102 atoms): 27 to 55 s each on 16 vCPUs (AMD EPYC, Intel Xeon)."]}